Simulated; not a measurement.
{"material": "amorphous Hf₆₁La₃₉ oxide", "family": "amorphous high-κ oxides", "design": {"base": "Hf", "second": "La", "second_percent": 39, "third": null, "third_percent": 0, "fourth": null, "fourth_percent": 0, "nitrogen": 0}, "nominal_atomic_percent": {"Hf": 21.75, "La": 13.9, "O": 64.35}, "method": "The learned potential PET-MAD-S 1.6 cooled 6 melts of about 101 atoms (starting temperature 4300 to 4500 K) at 95 to 99 K/ps, with its pressure corrected to DFT's, to 45% of their starting temperature, and then to 300 K in a few ps. r²SCAN+rVV10 then relaxed each glass's atoms and volume at 0 K. Springs kept the hot anions from pairing. So fast a quench leaves more disorder than a real glass has, and the composition may really crystallise or unmix. VASP then calculated the cells in r²SCAN+rVV10 at one k-point, without spin. A cell counts as relaxed if no force is over 0.15 eV/Å. A learned potential proposes how the ions follow a strain or a field, and directions in which it slides are pinned. That can leave one cell's modulus a fifth too high. The moduli are Voigt's averages, an upper bound. Neighbours are counted within 1.32 times the cation's usual distance to its three nearest anions, and their means are over the cations. The mean bond length averages each kind of bond's median. The formation energy is from the elements' crystals and molecules, whose runs had their own cutoff and k-meshes, with no correction. The electrons' responses are plain r²SCAN's. The spectrum is of independent electrons on a finer mesh, with the empty bands raised by HSE06's shift. Tauc's line is fitted where α is 30,000 to 200,000 per cm, and no gap is given where it ends well below the cells' lowest transitions. The index is at 633 nm, from ε∞ in a finite field, with that spectrum's dispersion.", "check_against_measurements": {"summary": "Against measurements on dense films and bulk glasses of oxides and oxynitrides, this method's mean error, and its root-mean-square error in a change, were: density 1% low and 5% (45 cases); Young's modulus 18% low and 21% (29 cases); index 1% high and 3% (34 cases); dielectric constant κ 3% low and 37% (76 cases); Tauc gap 13% low and 23% (31 cases, and 1 with no value). Over amorphous materials of all sorts, they were 1% high and 2% for 50 bond lengths, and 1% high and 13% for 53 coordination numbers. No formation energy or thermal conductivity was compared.", "properties": {"density": {"bar": "met", "least_change_taken_as_resolved": "12%"}, "Young's modulus": {"bar": "missed, with an error in a change of 21% (23% among films), against a bar of 11% and 64% for predicting no change", "least_change_taken_as_resolved": "26%"}, "refractive index": {"bar": "missed, with an error in a change of 4.1% among films, against a bar of 3.5% and 19% for predicting no change", "least_change_taken_as_resolved": "7%"}, "dielectric constant κ": {"bar": "missed, with an error in a change of 37% (45% among films), against a bar of 15% and 90% for predicting no change", "least_change_taken_as_resolved": "57%"}, "Tauc gap": {"bar": "missed, with an error in a change of 23%, against a bar of 9% and 39% for predicting no change", "least_change_taken_as_resolved": "26%"}, "mean bond length": {"bar": "missed, with an error in a change of 2.7% among films, against a bar of 2% and 22% for predicting no change", "least_change_taken_as_resolved": "4%"}, "mean coordination number": {"bar": "missed, with an error in a change of 13% (15% among films), against a bar of 10% and 69% for predicting no change", "least_change_taken_as_resolved": "17%"}}}, "known_limit": "In the comparison with measurements, five of nine films with much La or Zr had a calculated κ of 1.6 to 1.8 times the measured one, though two of LaLuO₃ had a third too little. So a rise in κ that comes from adding either may not be real.", "density_g_per_cm3": {"mean": 8.05, "standard_error": 0.034, "cells": 6}, "youngs_modulus_gpa": {"mean": 107.655, "standard_error": 3.976, "cells": 6}, "refractive_index": {"mean": 2.073, "standard_error": 0.004, "cells": 4}, "static_dielectric_constant": {"mean": 22.772, "standard_error": 0.806, "cells": 4}, "tauc_gap_ev": {"mean": 5.469, "standard_error": 0.029, "cells": 4}, "mean_coordination": {"mean": 6.481, "standard_error": 0.05, "cells": 6}, "mean_bond_length_angstrom": {"mean": 2.264, "standard_error": 0.002, "cells": 6}, "formation_energy_ev_per_atom": {"mean": -3.755, "standard_error": 0.006, "cells": 6}, "reuss_lower_bound_on_youngs_modulus_gpa": 93.016, "neighbours": {"Hf": {"O": {"number": 5.985, "median_distance_angstrom": 2.08}}, "La": {"O": {"number": 7.262, "median_distance_angstrom": 2.503}}, "O": {"Hf": {"number": 2.026, "median_distance_angstrom": 2.08}, "La": {"number": 1.564, "median_distance_angstrom": 2.503}}}, "spectrum": {"note": "Near and below the gap it includes the defect states that so fast a quench leaves.", "photon_energy_ev": [4.5, 5.0, 5.5, 6.0, 6.5, 7.0, 7.5, 8.0, 8.5], "epsilon_2": [0.0, 0.0, 0.047, 0.454, 1.654, 3.418, 4.637, 4.974, 5.114]}, "notes_on_the_results": {"remarks": ["HSE06's highest filled and lowest empty levels at Γ, which may be a defect's, lie 5.12, 5.28, 5.36, 5.47 eV apart in the cells. It puts the six levels on each side of the gap 1.12 eV further apart, on average, than r²SCAN does.", "Tauc's line is fitted to the cells' mean r²SCAN spectrum of independent electrons, raised by that much, where α is 30,000 to 200,000 cm⁻¹. α first reaches 10,000 cm⁻¹ at 5.65 eV and 100,000 cm⁻¹ at 6.25 eV.", "The cells' own indices are 2.075, 2.076, 2.062, 2.078, and those cells' mean density is 8.096 g/cm³."]}, "run_times": ["melt and quench on the learned potential PET-MAD-S 1.6 (with VASP's single points, to correct its pressure), 6 runs (101 atoms): 4,842 to 9,749 s each on 4 vCPUs (AMD EPYC, Intel Xeon).", "r²SCAN+rVV10 relaxation in VASP, 6 runs (101 atoms): 539 to 7,584 s each on 16 vCPUs (AMD EPYC, Intel Xeon).", "r²SCAN response to a field in VASP, 4 runs (101 atoms): 1,498 to 3,957 s each on 16 vCPUs (AMD EPYC, Intel Xeon).", "r²SCAN+rVV10 force constants in VASP, 4 runs (101 atoms): 1,097 to 2,203 s each on 16 vCPUs (AMD EPYC, Intel Xeon).", "r²SCAN+rVV10 elastic constants in VASP, 6 runs (101 atoms): 2,130 to 4,072 s each on 16 vCPUs (AMD EPYC, Intel Xeon).", "HSE06 levels in VASP, 4 runs (101 atoms): 458 to 897 s each on 16 vCPUs (AMD EPYC, Intel Xeon).", "r²SCAN optical spectrum in VASP, 4 runs (101 atoms): 696 to 892 s each on 16 vCPUs (AMD EPYC, Intel Xeon)."]}